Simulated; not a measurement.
{"formula": "Na4U3TiN8", "space_group": "C2", "property": "electric field gradients and quadrupole couplings", "method": {"name": "r²SCAN", "program": "dft", "known_error": "In our tests on 74 crystals, none a known magnet or with a U, 83 quadrupole couplings lay typically 10% from the measured ones, but small ones can be far off, and in four salts with nearly degenerate d orbitals Fe's Mössbauer splittings were mostly 1.6 to 3 times too large."}, "notes": ["The gradients are for atoms at rest. Vzz is the tensor's principal value of largest size. A coupling is the size of eQVzz/h, for the isotope's tabulated quadrupole moment Q (Stone, IAEA, INDC(NDS)-0833, 2021). A site's number counts its element's sites in the structure's order.", "Spin–orbit coupling is left out, which can move the gradients at and beside U. In our tests it moved some heavy elements' by next to nothing, and Bi's in Bi₂Se₃ by over half.", "The gradients are those of the magnetic state, whose order, uneven filling of the orbitals or slight distortion can give a site a gradient or an asymmetry that the structure's symmetry forbids. Where it makes a site's atoms differ, the largest is given. An NQR line leaves out the hyperfine field of that order, which would split it.", "The remaining notes are on the crystal's structure and ground state.", "A partly filled 5f shell has several states in r²SCAN, and a calculation can end in one that is up to 0.1 eV per atom above the lowest, with another gap and another ranking of the magnetic orders. An order of the 5f electrons can distort a crystal far more here than it really does: in our tests it strained a cubic one by 3.5%. In our tests against measurement, r²SCAN bound U₂N₃ too strongly, by 0.12 to 0.15 eV per atom, though it had UN's formation energy right.", "The ground state's moments on uranium are the spins alone, without the orbital moments that spin–orbit coupling brings. The real moments on uranium, and their order, may be quite different, or they may vanish.", "r²SCAN puts the filled 5f levels of uranium too high and the empty ones too low, so the real gap may be much wider than r²SCAN's.", "The ground state's two gaps alone don't show whether spin–orbit coupling has inverted the bands.", "With spin–orbit coupling a gap in r²SCAN is usually too narrow, unless the bands are inverted, so it needn't be nearer the real one than the gap without.", "r²SCAN can choose the wrong magnetic order, or give one to a crystal that really has none."], "caution": "Some of these results are doubtful; see the notes after them.", "values": {"sites": {"Na1": {"Vzz_1e21_V_per_m2": -0.68, "asymmetry": 0.16, "Vzz_axis": "at 42° to its shortest bond (to N)", "isotope": "23Na", "quadrupole_coupling_size_MHz": 1.7, "highest_NQR_line_MHz": 0.854}, "Na2": {"Vzz_1e21_V_per_m2": -0.66, "asymmetry": 0.08, "Vzz_axis": "at 58° to its shortest bond (to N)", "isotope": "23Na", "quadrupole_coupling_size_MHz": 1.66, "highest_NQR_line_MHz": 0.832}, "Na3": {"Vzz_1e21_V_per_m2": -0.84, "asymmetry": 0.09, "Vzz_axis": "at 43° to its shortest bond (to N)", "isotope": "23Na", "quadrupole_coupling_size_MHz": 2.11, "highest_NQR_line_MHz": 1.06}, "U1": {"Vzz_1e21_V_per_m2": null}, "U2": {"Vzz_1e21_V_per_m2": null}, "Ti": {"Vzz_1e21_V_per_m2": 3.58, "asymmetry": 0.69, "isotope": "49Ti", "quadrupole_coupling_size_MHz": 21.4, "highest_NQR_line_MHz": 4.34}, "N1": {"Vzz_1e21_V_per_m2": 1.26, "asymmetry": 0.67, "isotope": "14N", "quadrupole_coupling_size_MHz": 0.623, "highest_NQR_line_MHz": 0.571}, "N2": {"Vzz_1e21_V_per_m2": -1.8, "asymmetry": 0.47, "isotope": "14N", "quadrupole_coupling_size_MHz": 0.89, "highest_NQR_line_MHz": 0.773}, "N3": {"Vzz_1e21_V_per_m2": -1.57, "asymmetry": 0.85, "isotope": "14N", "quadrupole_coupling_size_MHz": 0.774, "highest_NQR_line_MHz": 0.746}, "N4": {"Vzz_1e21_V_per_m2": 1.76, "asymmetry": 0.14, "isotope": "14N", "quadrupole_coupling_size_MHz": 0.868, "highest_NQR_line_MHz": 0.682}}}, "structure": {"cell": {"a": 11.772, "b": 6.797, "c": 6.86, "beta": 125.05}, "sites": [["Na", "2a", 0, 0, 0], ["Na", "2a", 0, 0.498, 0], ["Na", "4c", 0.247, 0.2543, 0.9964], ["U", "2b", 0, 0.0052, 0.5], ["U", "4c", 0.2481, 0.2522, 0.4969], ["Ti", "2b", 0, 0.5231, 0.5], ["N", "4c", 0.0159, 0.7439, 0.318], ["N", "4c", 0.0203, 0.24, 0.3097], ["N", "4c", 0.2211, 0.5034, 0.6805], ["N", "4c", 0.2266, 0.0044, 0.6907]], "relaxed_in": "r²SCAN", "starting_structure": "a calculated one from the Alexandria database"}, "ground_state": {"method": "r²SCAN", "program": "dft", "energy_above_hull_meV_per_atom": 32, "magnetic_order": "antiferromagnetic", "kind_of_order_is_decided_in_this_method": false}, "notes_on_the_results": {"notes": ["In 10²¹ V/m², Vzz comes out as +72.4 (asymmetry 0.18) at U1 and +74.8 (asymmetry 0.15) at U2. That isn't given as a value, since the f shell may be partly filled, and this calculation can't be relied on for which of its orbitals are filled.", "Where the asymmetry is near 1, Vzz's sign and axis say little.", "The remaining notes are on the crystal's structure and ground state.", "The crystal's relaxation began in space group R-3m with 16 atoms in the primitive cell, and didn't keep that symmetry.", "Against the structure on which the magnetic orders were first compared, the lowest one's relaxation shifts atoms by up to 0.15 Å."]}, "run_times": {"this_property": ["r²SCAN single point with electric field gradients (32 atoms, 512 k-points, spin-polarised): 8.2 min on 16 vCPUs (Intel Xeon)."]}}